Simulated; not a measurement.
{"formula": "CaSnO3", "space_group": "I4/mcm", "property": "spin–orbit splittings at the band edges", "method": {"name": "r²SCAN with spin–orbit coupling", "program": "dft", "known_error": "In our tests on 11 semiconductors with no atom heavier than tellurium, r²SCAN's split-off energies were typically 5% under the measured ones (in Carrier and Wei, arXiv:cond-mat/0403409), while its gaps are usually too narrow, and its spin splittings have had only one test against measurement (Sakano et al., arXiv:1205.3005)."}, "notes": ["The bands, and so the gap, were made self-consistent with spin–orbit coupling, with no atom moved.", "The crystal has an inversion, which with time reversal keeps every level twofold, so no band's spins are split.", "The remaining notes are on the crystal's structure and ground state.", "The gap in r²SCAN is typically 20 to 30% too narrow, by our tests."], "values": {"r²SCAN_gap_without_the_coupling_eV": 3.11, "r²SCAN_gap_with_the_coupling_eV": 3.11, "valence_top_at": "Γ", "conduction_bottom_at": "Γ", "valence_spin_splitting_meV": 0, "valence_spin_splitting_coefficient_α_eV_Å": 0, "conduction_spin_splitting_meV": 0, "conduction_spin_splitting_coefficient_α_eV_Å": 0}, "measured": ["Measured on CaSnO3 (Pnma): band gap 4.4 eV (powder, diffuse reflectance).", "Measured on CaSnO3 (orthorhombic perovskite): band gap 4.4 eV."], "structure": {"cell": {"a": 5.558, "c": 8.111}, "sites": [["Ca", "4b", 0, 0.5, 0.25], ["Sn", "4c", 0, 0, 0], ["O", "4a", 0, 0, 0.25], ["O", "8h", 0.1776, 0.6776, 0]], "relaxed_in": "r²SCAN", "starting_structure": "a calculated one from the Open Quantum Materials Database"}, "ground_state": {"method": "r²SCAN", "program": "dft", "energy_above_hull_meV_per_atom": 66, "magnetic_order": "none"}, "notes_on_the_results": {"notes": ["Without the coupling, neither edge is a threefold level that lies clear of the other bands, so no split-off energy is given.", "The remaining notes are on the crystal's structure and ground state.", "The crystal lies 66 meV per atom above another structure of this formula, a measured one (COD 9015404) in space group Pnma."]}, "run_times": {"this_property": ["r²SCAN+SOC single point with band energies (10 atoms, 75 k-points, with a search for the band edges over many further k-points): 15 s on 16 vCPUs (Intel Xeon)."]}}